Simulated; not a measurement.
{"formula": "Ba3B6O11(OH)2", "space_group": "Pc", "property": "effective masses", "method": {"name": "r²SCAN without spin–orbit coupling or phonons, as the bare bands' conductivity masses, averaged over each edge's carriers at 300 K", "program": "The DFT code and BoltzTraP2 26.3.1", "known_error": "In our tests against HSE06 with spin–orbit coupling, r²SCAN's mean masses were 8% off for the electrons of 12 semiconductors and 13% off for the holes of nine, which were mostly too light."}, "notes": ["A carrier's mass is the harmonic mean over directions.", "The distance to the next band is the least at one k-point, among the states within 0.1 eV of the edge.", "A density-of-states mass gives the effective density of states at 300 K, and can lie under the conductivity mass where a band isn't parabolic.", "Values are capped at 50 mₑ. A heavier mass is only rough, and the interpolation's noise can make it far too light.", "The remaining notes are on the crystal's structure and ground state.", "The gap in r²SCAN is typically 20 to 30% too narrow, by our tests."], "structure": {"cell": {"a": 6.97, "b": 7.031, "c": 11.327, "beta": 90.2}, "sites": [["Ba", "2a", 0, 0.1451, 0], ["Ba", "2a", 0.2991, 0.2489, 0.673], ["Ba", "2a", 0.6217, 0.2318, 0.2899], ["H", "2a", 0.6217, 0.0653, 0.5855], ["H", "2a", 0.8641, 0.3762, 0.8223], ["B", "2a", 0.1699, 0.2573, 0.2894], ["B", "2a", 0.3118, 0.4958, 0.9304], ["B", "2a", 0.4893, 0.185, 0.9715], ["B", "2a", 0.6519, 0.4942, 0.0293], ["B", "2a", 0.8049, 0.2598, 0.6633], ["B", "2a", 0.9773, 0.3542, 0.4713], ["O", "2a", 0.0181, 0.2283, 0.3667], ["O", "2a", 0.1398, 0.4782, 0.5], ["O", "2a", 0.2106, 0.1375, 0.2011], ["O", "2a", 0.2852, 0.4189, 0.3098], ["O", "2a", 0.346, 0.2884, 0.9129], ["O", "2a", 0.4758, 0.4167, 0.4868], ["O", "2a", 0.494, 0.0041, 0.4645], ["O", "2a", 0.6261, 0.2838, 0.0374], ["O", "2a", 0.6713, 0.0932, 0.6664], ["O", "2a", 0.702, 0.4391, 0.6474], ["O", "2a", 0.8082, 0.4692, 0.4442], ["O", "2a", 0.9079, 0.2651, 0.7778], ["O", "2a", 0.9426, 0.2223, 0.5685]], "relaxed_in": "r²SCAN", "starting_structure": "a measured one from the Crystallography Open Database"}, "values": {"electron_mass_mₑ": 0.96, "electron_masses_by_direction_mₑ": {"at 16° from c": 0.84, "at 16° from the normal to the bc plane": 0.99, "along b": 1.1}, "electron_density_of_states_mass_mₑ": 0.87, "effective_density_of_conduction_states_at_300_K_per_cm3": 2e+19, "conduction_bottom_at": "Γ", "distance_to_the_next_conduction_band_eV": 0.32, "hole_mass_mₑ": 2.5, "hole_masses_by_direction_mₑ": {"along a": 0.87, "along c": 22, "along b": "over 50"}, "hole_density_of_states_mass_mₑ": 7.3, "effective_density_of_valence_states_at_300_K_per_cm3": 4.9e+20, "valence_top_at": "Γ", "distance_to_the_next_valence_band_eV": 0.0}, "ground_state": {"method": "r²SCAN", "program": "dft", "energy_above_hull_meV_per_atom": 0, "magnetic_order": "none"}, "notes_on_the_results": {"notes": ["Holes, whose edge lies at Γ: 0.87 mₑ along a, 22.2 along c and 320 along b, with a harmonic mean of 2.50. Their density-of-states mass, with all bands and valleys, is 7.30 mₑ. At the edge's own wavevector, the next band lies 0.06 eV lower. Among the states within 0.1 eV of the edge, that vertical distance falls to zero."]}, "run_times": {"this_property": ["r²SCAN single point with band energies, 5 runs (48 atoms, 18 k-points): from 34 s (bands at 33 k-points) to 3.7 min (bands at 320 k-points) on 16 vCPUs, summing to 12 min.", "BoltzTraP2, band interpolation and Boltzmann transport (48 atoms, 9 bands, 481 irreducible k-points): 5 s on 4 vCPUs (AMD EPYC).", "Together these used 3.3 vCPU-hours."]}}